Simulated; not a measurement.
{"property": "binding energies and charge levels of a defect pair", "host": "zinc-blende ZnS", "formula": "ZnS", "space_group": "F-43m", "defect": "Cl on a site of S next to a vacancy of Zn", "symbol": "Cl_S–v_Zn", "method": "The defects' values and the gaps are calculated by DFT, and not measured. The main ones are the hybrid HSE06's, with r²SCAN's beside them where those were obtained. The program is the DFT code, a plane-wave PAW code, at 420 eV, with one mean-value k-point in each supercell. In every functional the cell is held at r²SCAN's lattice, and the host's sites and the distances between them are r²SCAN's. At each charge r²SCAN relaxed many starts in the small cell (sites, bonds made or broken, spins and random moves), and the best of those in the main cell. HSE06 then relaxed the best few at the charges that might be stable, with further starts where a carrier might settle on one atom. Charged cells have Kumagai and Oba's correction (Phys. Rev. B 89, 195205), by our own code, with the static permittivity. Band edges are the perfect crystal's in the same functional, a hybrid's from a coarse mesh plus r²SCAN's change to a fine one, and they aren't shifted to the measured gap. As a check of the size, r²SCAN's lowest structures were relaxed again in the large cell. There is no spin–orbit coupling, dispersion term or vibrational energy. Each run's spin is collinear and fixed. Open shells with no net spin were tried only on dangling bonds in a covalent crystal, or where some moments had turned over by themselves. Holes on separate anions were mostly tried only with parallel spins, so their net spin is undecided.", "known_error": "Against 60 measured levels of pairs, most of them in Si and none a deep one in an oxide, this method's HSE06 missed by 0.09 eV on average and by at most 0.42, so close levels or spins may be in the wrong order, and 14 of the 60 came out metastable or at or beyond a band's edge. Against 18 measured binding energies HSE06 missed by 0.21 eV on average and by at most 0.74, nearly always binding too strongly. Other functionals' values weren't checked against measurements. Levels in wide-gap oxides and nitrides are probably less sure, since they move with the share of exact exchange. The large cell moved about 95% of r²SCAN's levels and bindings by 0.09 eV or less, though it tends to move a layered host's further. Searching 61 defects again, with three times the random moves, found a lower state in HSE06 for 5 of them, by 0.2 to 0.5 eV, and at 7 of 183 stable charges.", "definitions": "The two parts are nearest neighbours of their kinds of site, and an interstitial lies beside its partner or on an atom beside it. A binding energy is the separate parts' energy less the pair's, so it's positive where they attract. At a fixed charge the parts share it in the cheapest way that their counted states allow, which may leave a hole (h⁺) or an electron (e⁻) to the crystal. At a given Fermi level each has its own stable charge, and electrons come and go at that level. A neutral defect is the lowest of its neutral state and its charged ones with their carriers given to the crystal, at the band's edge or self-trapped. Each charge has the lowest sites, shape and spin that were found for it, so a level may join states on unlike sites. Levels are thermodynamic. Stable charges, structures and unlabelled values are HSE06's. A level at or just beyond an edge is of a localised state, and may lie inside the real gap, above all where HSE06's is too narrow. Another functional's values are for the same charges, from its own valence band, and may lie outside its own gap. They're left out where no such state was obtained in it, or its lowest isn't counted. A state isn't counted if a carrier has over 30% of its weight spread on the far half of the atoms, so shallow, hydrogen-like levels are missing, and such a donor or acceptor shows as charged across the gap. Nor is one in which the host breaks down at an extreme charge, by joining its anions with more holes than the parts bring or by further atoms leaving their sites, though most that have a milder charge's shape do count, as do most pairs with v_O at +2. Such states weren't searched in full. A state's energy is its cell's less the perfect cell's, with its electrons exchanged at the valence band's top and no reservoir for its atoms. Its nearest atoms are in Å from its middle. An atom's moment is the spin in its share of the cell, which can be a neighbour's dangling bond's. A small v is a vacancy.", "notes_with_values_in_HSE06_unless_they_name_another_method": ["Some of these results are doubtful; see the notes after them."], "band_gap_eV": {"HSE06": 3.37, "r2SCAN": 2.7}, "binding_energies": {"at_fixed_charge": [{"reaction": "Cl_S(+1) + v_Zn(0) → Cl_S–v_Zn(+1)", "binding_eV": {"HSE06": 0.82, "r2SCAN": 0.82, "r2SCAN_in_the_large_cell": 0.84}}, {"reaction": "Cl_S(+1) + v_Zn(-2) → Cl_S–v_Zn(-1)", "binding_eV": {"HSE06": 1.49, "r2SCAN": 1.44, "r2SCAN_in_the_large_cell": 1.43}}], "by_fermi_level_in_HSE06": [{"fermi_level": "the valence band's top", "reaction": "Cl_S(+1) + v_Zn(+1) + e⁻ → Cl_S–v_Zn(+1)", "binding_eV": {"HSE06": 0.66}}, {"fermi_level": "mid-gap", "reaction": "Cl_S(+1) + v_Zn(-2) → Cl_S–v_Zn(-1)", "binding_eV": {"HSE06": 1.49}}, {"fermi_level": "the conduction band's bottom", "reaction": "Cl_S(+1) + v_Zn(-2) → Cl_S–v_Zn(-1)", "binding_eV": {"HSE06": 1.49}}], "between_neutral_defects_in_HSE06": {"binding_eV": {"HSE06": 3.49}, "with_their_carriers_in_the_crystal": ["Cl_S(+1)"]}, "further_apart_in_r2SCAN": {"charge": -1, "about": "Some pairings beyond nearest neighbours, on the nearest pair's kinds of site, each relaxed once at its spin, with no search. A negative energy means that it's bound more strongly.", "pairings": [{"sites_apart_Å": 4.47, "energy_above_the_nearest_pair_eV": {"r2SCAN": 0.66}}]}}, "stable_charges_in_HSE06": [1, -1], "charge_transition_levels": [{"transition": "(+1/-1)", "above_valence_band_eV": {"HSE06": 0.6, "r2SCAN": 0.13, "r2SCAN_in_the_large_cell": 0.13}, "below_conduction_band_in_HSE06_eV": 2.77}], "levels_of_metastable_charges_between": [{"transition": "(+1/0)", "above_valence_band_eV": {"HSE06": 0.7, "r2SCAN": -0.02}, "below_conduction_band_in_HSE06_eV": 2.67}, {"transition": "(0/-1)", "above_valence_band_eV": {"HSE06": 0.5, "r2SCAN": 0.28}, "below_conduction_band_in_HSE06_eV": 2.88}], "parts_alone": {"Cl_S": {"stable_charges_in_HSE06": [1], "charge_transition_levels": [], "levels_at_or_just_beyond_an_edge_in_HSE06": [{"transition": "(+1/-1)", "above_valence_band_eV": {"HSE06": 3.39, "r2SCAN": 2.84, "r2SCAN_in_the_large_cell": 2.84}, "below_conduction_band_in_HSE06_eV": -0.02}]}, "v_Zn": {"stable_charges_in_HSE06": [1, 0, -2], "charge_transition_levels": [{"transition": "(+1/0)", "above_valence_band_eV": {"HSE06": 0.16, "r2SCAN": -0.13, "r2SCAN_in_the_large_cell": -0.1}, "below_conduction_band_in_HSE06_eV": 3.22}, {"transition": "(0/-2)", "above_valence_band_eV": {"HSE06": 0.94, "r2SCAN": 0.44, "r2SCAN_in_the_large_cell": 0.42}, "below_conduction_band_in_HSE06_eV": 2.44}], "levels_of_metastable_charges_between": [{"transition": "(0/-1)", "above_valence_band_eV": {"HSE06": 1.0, "r2SCAN": 0.26, "r2SCAN_in_the_large_cell": 0.25}, "below_conduction_band_in_HSE06_eV": 2.38}, {"transition": "(-1/-2)", "above_valence_band_eV": {"HSE06": 0.87, "r2SCAN": 0.61, "r2SCAN_in_the_large_cell": 0.6}, "below_conduction_band_in_HSE06_eV": 2.5}]}}, "states": [{"method": "HSE06", "charge": 3, "stable_for_fermi_levels_eV": null, "net_spin_μB": 0, "structure": "One Cl lies 0.59 Å from a 4-fold site of S, with 1 S at 2.06 Å. One S lies between the sites, with 1 S at 2.04 Å and 1 Cl at 2.06 Å. A 4-fold site of S is empty, 3.36 Å from the Cl and 1.98 Å from the S. A 4-fold site of Zn is empty, 1.82 Å from the Cl and 1.03 Å from the S. The two empty sites are 2.33 Å apart. Those two atoms are 2.06 Å apart.", "energy_eV": {"HSE06": 3145.241}, "of_which_Kumagai_Oba_correction_eV": 1.045}, {"method": "HSE06", "charge": 1, "stable_for_fermi_levels_eV": [0.0, 0.6], "net_spin_μB": 0, "structure": "One Cl lies on a 4-fold site of S, with 3 Zn at 2.42 to 2.44 Å. A 4-fold site of Zn is empty, 2.44 Å from the Cl. Of the host's other atoms, these have drawn together: S–S from 3.81 to 2.11 Å. Of the host's other atoms, these have drawn apart: Zn–S from 2.33 to 3.56 Å and Zn–S from 2.33 to 3.56 Å.", "energy_eV": {"HSE06": 3143.828}, "of_which_Kumagai_Oba_correction_eV": 0.071, "nearest_atoms": ["Cl -0.70 -0.71 0.70", "S -0.05 2.17 -1.44", "S 1.44 2.18 0.05", "S 1.98 -0.59 -1.98", "Zn -2.04 -2.11 -0.76", "Zn 0.76 -2.11 2.04", "Zn -2.08 0.77 2.08"], "next_state_found": {"method": "HSE06", "higher_by_eV": {"HSE06": 0.59}, "net_spin_μB": 2, "structure": "One Cl lies on a 4-fold site of S, with 3 Zn at 2.44 Å. A 4-fold site of Zn is empty, 2.41 Å from the Cl. Its largest moments, in μB, are 0.47 on S, 0.47 on S and 0.46 on S."}}, {"method": "HSE06", "charge": 0, "stable_for_fermi_levels_eV": null, "net_spin_μB": 1, "structure": "One Cl lies on a 4-fold site of S, with 3 Zn at 2.43 to 2.45 Å. A 4-fold site of Zn is empty, 2.43 Å from the Cl. Its largest moments, in μB, are 0.63 on S.", "energy_eV": {"HSE06": 3144.527}, "of_which_Kumagai_Oba_correction_eV": 0}, {"method": "HSE06", "charge": -1, "stable_for_fermi_levels_eV": [0.6, 3.37], "net_spin_μB": 0, "structure": "One Cl lies on a 4-fold site of S, with 3 Zn at 2.43 Å. A 4-fold site of Zn is empty, 2.44 Å from the Cl.", "energy_eV": {"HSE06": 3145.026}, "of_which_Kumagai_Oba_correction_eV": 0.201, "nearest_atoms": ["Cl -0.70 -0.70 0.71", "S 1.98 -0.58 -1.98", "S -0.58 1.98 -1.98", "S 1.98 1.98 0.58", "Zn -2.06 0.79 2.06", "Zn -2.05 -2.06 -0.79", "Zn 0.79 -2.06 2.06"]}], "search": {"charges_tried": [-3, -2, -1, 0, 1, 2, 3], "r2SCAN_relaxations_in_the_small_cell": 351, "r2SCAN_relaxations_in_the_main_cell": 34, "HSE06_relaxations": 10}, "host_crystal": {"lattice": "relaxed in r²SCAN", "primitive_cell_Å": ["2.6945 -2.6945 0.0000", "-2.6945 0.0000 -2.6945", "2.6945 2.6945 0.0000"], "atoms_Å": ["Zn 0.0000 0.0000 0.0000", "S 1.3472 -1.3472 -1.3472"], "static_permittivity_in_r2SCAN_xx_yy_zz": [8.5, 8.5, 8.5], "supercells": {"small": {"atoms": 64, "nearest_image_Å": 10.8}, "main": {"atoms": 216, "nearest_image_Å": 16.2, "matrix": [[-3, 0, 3], [-3, 0, -3], [-3, -6, -3]], "k_point": [0.23, -0.23, -0.25]}, "large": {"atoms": 512, "nearest_image_Å": 21.6}}}, "notes_on_the_results": {"notes_with_values_in_HSE06_unless_they_name_another_method": ["Cl_S–v_Zn(+1) has more bonds between the host's anions than at -1, so its further holes may be held by the rearranged host as much as by the defect.", "Cl_S(-1) has more of the host's atoms off their sites than at +1, so its further carriers may be held by the rearranged host as much as by the defect.", "v_Zn(+1) has more bonds between the host's anions than at -2, so its further holes may be held by the rearranged host as much as by the defect."]}, "run_times": ["search of many r²SCAN relaxations, four at a time, in the small cell, 12 runs (63 to 64 atoms): 677 to 1,742 s each on 16 vCPUs (AMD EPYC).", "r²SCAN relaxation, in the main cell, 36 runs: 4 to 27 s each on one H100.", "HSE06 band edges, in the primitive cell (2 atoms): 10 s on 32 vCPUs (AMD EPYC).", "r²SCAN band edges, in the primitive cell, 2 runs (2 atoms): 5 to 21 s each on 32 vCPUs (AMD EPYC).", "HSE06 relaxation, in the main cell, 11 runs: 10 to 81 s each on one H100.", "r²SCAN relaxation, in the large cell, 3 runs: 10 to 24 s each on one H100."]}